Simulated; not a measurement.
{"material": "amorphous SiO₂/largely crystalline HfO₂ with an oxide layer of 75% Gd and 25% Ra", "family": "dipole layers between amorphous silica and largely crystalline hafnia", "design": {"dopant": "Gd", "codopant": "Ra", "share": 25}, "added_cations_1e14_per_cm2": {"Gd": 5.44, "Ra": 1.81}, "method": "Learned potentials made this structure. NEP89 quenched the two films, and PET-MAD relaxed them, and then, with every mass set to 25 u, melted the middle of the stack at 5000 K, held it at 3200 K for 4.5 ps, cooled it to 1400 K in 9 ps and then to 100 K, and relaxed it. r²SCAN in VASP at 420 eV (PAW, Γ point, dipole correction) then relaxed it for up to 12 steps, towards 0.12 eV/Å. Atoms tagged 0 stayed where the potentials put them, and those tagged 2 moved as one body. A threshold shift is the vacuum step of a blank, which is the same stack with a layer of HfO₂, less this stack's. The learned potential is poor for open 4f shells, so it melted Y in place of Gd, and only the DFT relaxation tells the two apart. There Gd is trivalent, with its 4f electrons held in the core, so their levels are left out of the gap. Our DFT code has no PAW file of Eu, Gd or Yb with 4f in the core, so VASP calculated these cells. The undoped ones are our DFT code's.", "check_against_measurements": "This method missed its check: for six elements, differences between mean shifts were 0.32 V off, where 0.25 was allowed and predicting no change gives 0.44. That supports a large change's direction, and not its size. The other quantities are unchecked. Measured with Gd alone, in other stacks: about −0.35 V from a cap of unknown dose, though +0.11 V without the gate's silicon overlayer (Caraveo-Frescas et al., Applied Physics Letters, 2012). No measured shift was compared for Ra.", "limits": "There is no silicon channel, gate metal or fixed charge, and the layer was put at the interface by hand. The potentials have no explicit long-range electrostatics. PET-MAD's energies favour large dipoles more than r²SCAN's do, so it probably exaggerates differences between layers. The slab's free faces can set its gap. The melt's height is fixed by an assumed volume for each oxide, which the added thickness mostly repeats.", "note": "This is one small glass. Its step scatters from glass to glass by 0.6 to 1.2 V, depending on the layer, so only the mean of many is a prediction. A state's shares are of its weight inside VASP's PAW spheres, and another division would give other shares.", "zero_of_the_shifts": "The blank only adds HfO₂ to HfO₂, which should shift nothing, yet its vacuum step lies 0.26 ± 0.05 V from that of the stack with no layer, for an unknown cause. So the zero of these shifts is unsure by about that much, and those from the blank were mostly more negative than the measured ones.", "threshold_shift_of_all_cells_V": {"mean": -0.665, "standard_error": 0.073, "cells": 128, "mean_from_the_stack_with_no_layer": -0.4}, "r2SCAN": {"vacuum_step_hafnia_less_silica_eV": -0.463, "slab_gap_eV": 4.406, "highest_filled_state_shares": {"O": 0.95, "Si": 0.0, "Hf": 0.05, "Gd": 0.0, "Ra": 0.0}, "lowest_empty_state_shares": {"O": 0.45, "Si": 0.41, "Hf": 0.03, "Gd": 0.1, "Ra": 0.0}, "threshold_shift_V": -0.503, "largest_force_left_eV_per_angstrom": 0.234, "dopants": {"Gd": {"effective_coordination_number": 5.58, "oxygen_bond_angstrom": 2.293, "share_of_its_oxygens_on_Si": 0.56, "share_of_its_oxygens_on_Hf": 0.59}, "Ra": {"effective_coordination_number": 5.85, "oxygen_bond_angstrom": 2.824, "share_of_its_oxygens_on_Si": 0.14, "share_of_its_oxygens_on_Hf": 0.86}}, "Si_O_Si_bridges": 41, "oxygens_on_one_Si": 14, "O_O_bonds": 0}, "HSE06_on_that_structure": {"slab_gap_eV": 5.33}, "structure_from_the_learned_potentials": {"cell_angstrom": [10.5, 10.5, 30.0], "elements": "O Si Si Si O O O Si O O O O O O O Si O O Si Si O O Si O O Si O O Si O Si O Si O Si O O O Si O O O O O Si Si O O O Si O O O O Si O O Si O O O O O Si O Si O Si Si Si O O O O Hf O O O Hf Hf O Hf O Hf Hf O O Hf O O O O Hf O O O O Hf Hf O O O Hf O O Hf O O O O Hf O Hf Hf O O Hf Hf Hf O O O O O O O O O Hf O O Hf Hf Hf Hf O O O O Hf O O O O O O Gd O Gd O Gd O O Ra O O Gd O O Gd Ra O Gd", "tags": "0001010110010101001110110111000101111000000100001001010101111010110001011212121111122222121211121222222211212221121212112122121111212212112221111111111111111111111", "positions_angstrom": [[7.743, 0.365, 5.804], [9.655, 6.299, 8.423], [7.18, 1.645, 6.68], [8.516, 6.769, 11.304], [1.966, 5.513, 6.007], [2.847, 4.005, 9.963], [10.245, 7.582, 7.638], [2.375, 9.166, 10.519], [3.977, 9.092, 10.941], [6.762, 8.245, 5.61], [7.498, 1.3, 8.258], [1.42, 10.343, 11.121], [8.402, 5.485, 7.773], [6.27, 9.94, 12.664], [0.429, 5.288, 8.345], [9.251, 0.338, 13.532], [3.124, 0.401, 7.031], [3.268, 7.054, 7.769], [3.039, 2.393, 16.31], [2.865, 3.423, 11.455], [7.631, 5.474, 11.665], [9.973, 4.476, 6.053], [7.883, 4.579, 12.975], [6.57, 3.847, 13.479], [5.882, 6.712, 7.598], [9.799, 6.562, 13.992], [7.39, 7.903, 11.288], [7.374, 10.258, 10.35], [1.796, 0.036, 7.901], [5.55, 1.588, 6.48], [4.544, 6.226, 8.356], [8.748, 0.217, 15.056], [3.195, 3.532, 8.447], [9.294, 6.698, 9.916], [8.647, 2.368, 11.508], [9.796, 1.601, 10.674], [9.235, 3.676, 12.405], [1.057, 1.199, 8.795], [6.973, 10.341, 8.806], [4.412, 6.795, 5.471], [4.245, 4.676, 7.973], [9.366, 8.758, 5.619], [4.045, 2.17, 8.556], [7.234, 2.642, 10.911], [7.913, 9.271, 6.199], [8.308, 4.665, 6.376], [7.144, 5.593, 5.572], [2.264, 9.379, 8.946], [1.977, 3.089, 17.287], [2.872, 6.86, 6.191], [5.365, 10.351, 8.448], [4.596, 6.581, 9.94], [7.734, 9.245, 7.848], [2.169, 7.593, 11.008], [6.051, 6.814, 5.986], [1.571, 2.386, 11.399], [7.751, 3.126, 6.35], [7.456, 9.425, 11.771], [8.29, 1.48, 12.863], [2.526, 2.449, 14.734], [10.209, 2.056, 18.417], [1.903, 3.441, 7.435], [9.656, 7.003, 12.441], [0.908, 4.65, 6.912], [2.496, 4.473, 12.653], [3.882, 7.432, 11.111], [0.64, 10.018, 6.93], [0.274, 8.526, 6.439], [4.538, 0.976, 7.598], [0.852, 1.244, 10.445], [1.712, 7.989, 5.801], [8.925, 9.598, 12.53], [4.468, 3.168, 16.36], [2.029, 5.68, 22.708], [6.875, 0.332, 19.2], [10.002, 2.185, 22.501], [7.924, 1.571, 20.257], [2.03, 9.181, 22.711], [4.676, 2.322, 20.288], [5.106, 5.667, 20.335], [8.234, 9.424, 19.67], [2.004, 3.795, 19.133], [0.283, 0.895, 13.546], [3.496, 9.18, 24.108], [6.16, 0.437, 23.006], [7.275, 2.188, 22.709], [4.748, 5.686, 22.524], [6.16, 7.435, 23.007], [3.704, 7.082, 19.928], [4.791, 0.434, 24.481], [6.332, 5.859, 18.81], [7.606, 3.937, 24.525], [4.384, 8.932, 20.381], [6.052, 7.481, 20.925], [3.514, 5.646, 15.085], [7.273, 9.186, 22.712], [3.823, 4.307, 19.486], [3.496, 2.179, 24.108], [8.752, 2.185, 24.089], [10.045, 7.435, 24.456], [7.604, 0.438, 24.524], [10.001, 5.684, 22.501], [3.494, 5.68, 24.106], [4.747, 9.185, 22.525], [0.778, 7.448, 20.908], [9.39, 1.729, 16.528], [2.348, 7.429, 24.525], [10.143, 3.16, 15.509], [2.348, 3.93, 24.524], [4.791, 7.431, 24.482], [0.916, 0.43, 22.989], [7.633, 2.916, 16.404], [2.569, 6.632, 13.782], [0.916, 3.93, 22.986], [0.251, 9.013, 18.384], [2.347, 0.43, 24.529], [10.221, 5.66, 20.396], [8.752, 5.684, 24.089], [6.076, 1.8, 16.442], [5.874, 3.841, 20.93], [10.046, 3.932, 24.457], [8.981, 4.191, 19.876], [10.043, 0.435, 24.457], [4.791, 3.934, 24.483], [7.838, 7.644, 17.237], [4.748, 2.187, 22.526], [5.463, 0.429, 20.796], [5.525, 1.79, 18.504], [10.102, 8.992, 20.282], [2.922, 9.578, 19.301], [2.03, 2.179, 22.711], [7.174, 7.647, 19.072], [0.915, 7.431, 22.987], [8.751, 9.184, 24.089], [9.645, 2.347, 20.362], [7.274, 5.685, 22.71], [2.755, 1.98, 19.778], [0.852, 3.831, 20.853], [7.606, 7.434, 24.523], [6.16, 3.936, 23.007], [10.001, 9.185, 22.501], [3.128, 0.796, 16.638], [5.696, 9.1, 18.844], [8.95, 7.058, 19.85], [0.895, 5.477, 18.72], [4.171, 2.7, 12.038], [4.444, 3.844, 14.14], [2.331, 8.409, 14.63], [9.217, 9.109, 16.617], [7.61, 0.466, 17.289], [1.555, 0.51, 18.485], [0.435, 0.282, 16.426], [4.158, 6.805, 12.542], [8.733, 5.141, 17.133], [0.346, 0.411, 20.624], [0.688, 5.707, 14.106], [1.904, 0.041, 14.84], [8.553, 5.472, 14.197], [5.471, 1.619, 14.584], [0.699, 3.362, 13.694], [2.498, 7.382, 17.604], [9.807, 7.673, 15.128], [5.997, 1.544, 12.448]]}, "structure_after_r2SCAN": {"cell_angstrom": [10.5, 10.5, 30.0], "elements": "O Si Si Si O O O Si O O O O O O O Si O O Si Si O O Si O O Si O O Si O Si O Si O Si O O O Si O O O O O Si Si O O O Si O O O O Si O O Si O O O O O Si O Si O Si Si Si O O O O Hf O O O Hf Hf O Hf O Hf Hf O O Hf O O O O Hf O O O O Hf Hf O O O Hf O O Hf O O O O Hf O Hf Hf O O Hf Hf Hf O O O O O O O O O Hf O O Hf Hf Hf Hf O O O O Hf O O O O O O Gd O Gd O Gd O O Ra O O Gd O O Gd Ra O Gd", "tags": "0001010110010101001110110111000101111000000100001001010101111010110001011212121111122222121211121222222211212221121212112122121111212212112221111111111111111111111", "positions_angstrom": [[7.743, 0.365, 5.804], [9.655, 6.299, 8.423], [7.18, 1.645, 6.68], [8.364, 6.517, 11.25], [1.966, 5.513, 6.007], [2.767, 3.893, 9.977], [10.245, 7.582, 7.638], [2.166, 9.036, 10.494], [3.697, 8.977, 11.124], [6.762, 8.245, 5.61], [7.498, 1.3, 8.258], [1.133, 10.169, 11.046], [8.402, 5.485, 7.773], [6.05, 9.568, 12.596], [0.429, 5.288, 8.345], [8.904, 0.006, 13.51], [3.124, 0.401, 7.031], [3.268, 7.054, 7.769], [2.604, 1.869, 16.269], [2.62, 3.224, 11.435], [7.482, 5.188, 11.5], [9.973, 4.476, 6.053], [7.59, 4.24, 12.807], [6.264, 3.522, 13.309], [5.882, 6.712, 7.598], [9.483, 6.146, 13.996], [7.216, 7.626, 11.154], [7.277, 10.074, 10.346], [1.796, 0.036, 7.901], [5.55, 1.588, 6.48], [4.544, 6.226, 8.356], [8.279, -0.145, 14.991], [3.195, 3.532, 8.447], [9.256, 6.617, 9.923], [8.367, 2.037, 11.396], [9.551, 1.347, 10.537], [8.948, 3.322, 12.302], [1.057, 1.199, 8.795], [6.973, 10.341, 8.806], [4.412, 6.795, 5.471], [4.245, 4.676, 7.973], [9.366, 8.758, 5.619], [4.045, 2.17, 8.556], [6.949, 2.34, 10.815], [7.913, 9.271, 6.199], [8.308, 4.665, 6.376], [7.144, 5.593, 5.572], [2.264, 9.379, 8.946], [1.478, 2.602, 17.124], [2.872, 6.86, 6.191], [5.365, 10.351, 8.448], [4.52, 6.585, 9.94], [7.734, 9.245, 7.848], [1.967, 7.426, 10.77], [6.051, 6.814, 5.986], [1.27, 2.263, 11.339], [7.751, 3.126, 6.35], [7.261, 9.121, 11.704], [8.005, 1.124, 12.733], [2.203, 1.989, 14.658], [9.771, 1.483, 18.432], [1.903, 3.441, 7.435], [9.431, 6.684, 12.465], [0.908, 4.65, 6.912], [2.243, 4.217, 12.664], [3.64, 7.29, 11.113], [0.64, 10.018, 6.93], [0.274, 8.526, 6.439], [4.538, 0.976, 7.598], [0.632, 1.095, 10.389], [1.712, 7.989, 5.801], [8.698, 9.245, 12.51], [4.044, 2.623, 16.391], [1.182, 4.781, 22.611], [6.066, -0.545, 19.101], [9.156, 1.286, 22.405], [7.244, 0.599, 20.112], [1.183, 8.282, 22.614], [3.885, 1.476, 20.214], [4.307, 4.776, 20.221], [7.415, 8.523, 19.548], [1.141, 2.896, 19.051], [-0.071, 0.55, 13.556], [2.649, 8.28, 24.012], [5.313, -0.463, 22.91], [6.428, 1.288, 22.612], [3.901, 4.786, 22.428], [5.313, 6.535, 22.91], [2.916, 6.203, 19.913], [3.944, -0.466, 24.384], [5.444, 5.031, 18.643], [6.759, 3.037, 24.428], [3.638, 8.02, 20.305], [5.285, 6.586, 20.824], [3.197, 5.205, 15.117], [6.426, 8.287, 22.615], [2.952, 3.433, 19.53], [2.649, 1.28, 24.012], [7.906, 1.286, 23.992], [9.198, 6.536, 24.359], [6.758, -0.462, 24.427], [9.154, 4.785, 22.405], [2.648, 4.78, 24.01], [3.9, 8.286, 22.428], [-0.106, 6.562, 20.834], [8.964, 1.208, 16.492], [1.501, 6.53, 24.428], [9.681, 2.628, 15.481], [1.501, 3.031, 24.428], [3.944, 6.532, 24.385], [0.069, -0.469, 22.893], [7.189, 2.245, 16.605], [2.278, 6.146, 13.773], [0.069, 3.03, 22.89], [-0.553, 8.232, 18.326], [1.5, -0.47, 24.433], [9.378, 4.78, 20.306], [7.906, 4.784, 23.992], [5.588, 1.201, 16.475], [5.081, 2.968, 20.852], [9.199, 3.032, 24.36], [8.12, 3.298, 19.926], [9.196, -0.465, 24.36], [3.944, 3.034, 24.386], [7.026, 6.972, 17.076], [3.902, 1.287, 22.429], [4.701, -0.441, 20.712], [4.831, 1.017, 18.47], [9.257, 8.112, 20.194], [2.23, 8.654, 19.171], [1.184, 1.279, 22.614], [6.358, 6.771, 18.899], [0.068, 6.532, 22.89], [7.905, 8.285, 23.992], [8.869, 1.53, 20.312], [6.428, 4.786, 22.613], [1.989, 1.113, 19.7], [0.032, 2.976, 20.802], [6.759, 6.535, 24.427], [5.313, 3.036, 22.911], [9.154, 8.285, 22.405], [2.655, 0.268, 16.563], [4.915, 8.232, 18.753], [8.16, 6.148, 19.593], [0.056, 4.579, 18.658], [3.841, 2.371, 12.014], [4.169, 3.399, 14.198], [1.835, 7.866, 14.598], [8.435, 8.523, 16.626], [6.853, -0.307, 17.204], [0.845, -0.392, 18.514], [-0.114, -0.344, 16.42], [3.798, 6.571, 12.516], [8.172, 4.616, 16.936], [-0.422, -0.508, 20.567], [0.36, 5.277, 14.146], [1.448, -0.528, 14.857], [8.225, 5.068, 14.083], [5.2, 1.257, 14.542], [0.381, 2.943, 13.716], [1.748, 6.455, 17.56], [9.356, 7.18, 15.184], [5.681, 1.188, 12.366]]}, "run_times": ["melt and quench of 2 cells with the learned potential PET-MAD, 64 runs (163 atoms): 2,218 to 5,334 s each on 4 vCPUs (AMD EPYC, Intel Xeon).", "r²SCAN relaxation in VASP, 128 runs (163 atoms): 1,166 to 4,806 s each on 16 vCPUs (AMD EPYC, Intel Xeon).", "HSE06 single point in VASP, 4 runs (163 atoms): 1,309 to 2,585 s each on 16 vCPUs (AMD EPYC, Intel Xeon)."]}